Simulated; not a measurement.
{"property": "capture of carriers at a defect's level", "host": "diamond", "formula": "C", "space_group": "Fd-3m", "defect": "Ni on a site of C", "symbol": "Ni_C", "level": "(+2/+1)", "series": ["Capture at the levels of Ni_C in diamond", "Capture at the (+2/+1) level of Ni_C in diamond, alone and with a neighbouring defect", "Capture at the (+2/+1) level of defects on a site of C in diamond", "Capture at the (+2/+1) level of Ni on a group-IV site, in several hosts"], "method": "Every value is calculated by DFT, and not measured, in our plane-wave PAW DFT code. Each is under its method's name: the screened hybrid HSE06; DD-r²SCAN, which is r²SCAN with a share of 1/ε∞ = 0.173 of unscreened exact exchange; the middle-range hybrid HISS; or plain r²SCAN, whose gap is too narrow. The cell has 216 sites, on r²SCAN's lattice, with a shifted 2×2×2 k-mesh and smooth cutoffs centred on 390 eV (HSE06 and HISS) and 480 eV (DD-r²SCAN and r²SCAN). Each charge's start came from a search of many sites, shapes and spins in r²SCAN and HSE06. HSE06 relaxed those starts. To find two states that a downhill path joins, one charge's structure is then given the other charge and relaxed. Each method relaxed both states at those spins, and followed each along the line through the minima, with closed shells kept unpolarised. Lower electronic states were searched for at both minima's structures, and not at the other points. The points take a looser SCF tolerance than the default, which moved a test's energy by under 0.2 meV. Where the carrier leaves its orbital on the defect, the difference of the two curves is extended as a straight line. Levels have Kumagai and Oba's correction (Phys. Rev. B 89, 195205), and count from that method's own band edges. Cross-sections follow Alkauskas, Yan and Van de Walle (Phys. Rev. B 90, 075202), on each method's anharmonic curves. All take HSE06's electron–phonon coupling with the bands within 26 meV of the edge, uncorrected for the cell's charge, and a point charge's Sommerfeld factor at HSE06's harmonic mean mass. That analysis is by our own code. There is no spin–orbit coupling, dispersion term, vibrational entropy or narrowing of the gap by vibrations.", "lab_check": {"result": "This kind missed most of the marks that were set before it was compared with measurements. Only its levels passed. The figures are HSE06's, mostly for Si, Ge and GaN, and no gate oxide or silicon nitride was checked.", "levels": "Passed in HSE06 and DD-r²SCAN, and missed in the other two. 55 of 57 were found, and missed by 0.13 eV on average (10% of the gap), and by up to 0.67. DD-r²SCAN's missed by 0.13, HISS's by 0.18 and r²SCAN's by 0.28. Differences within a host missed by 0.14 eV, which is 90% of their mean size, though those over 0.2 eV had the right sign in 93% of pairs. The only three in oxides (Ga₂O₃ and ZnO) were all about 0.4 eV too shallow (34 to 71% of their depth). HSE06's gaps of GaN and AlN are 8% too narrow, and the other hybrids' 5 to 16% too wide. Oxides' gaps may be further off.", "relaxation_energies": "Missed. 20 were too large by 0.17 eV on average (53% of the measured mean), as an offset and not a factor, and the other hybrids' were larger still. In GaN about 0.07 eV of that comes from how the measured ones are defined. Changes within a host were good to 28%, and those over 0.1 eV had the right sign in 96% of pairs. Ten phonon energies were 37% too low, largely as they leave out the ions beyond the cell.", "light": "Missed. All 16 energies were too low, by 0.45 eV on average (17%; DD-r²SCAN's missed by 12% and HISS's by 11%) and by up to 1.3 in ZnO, though changes over 0.2 eV within a host all had the right sign. Ten widths in GaN were within 11% on average, but their order was unreliable.", "cross_sections": "Missed badly. 30 of 44 got a value. The 16 that release under three times their relaxation energy were off by a median factor of 10, and by up to 10⁵. The other 14 were off by a median factor of about 6,000, and by up to 10¹⁰ or more, nearly all too low, as were all 7 at attractive centres.", "barriers": "Missed. The cross-sections' own had a value for only 11, which missed by 0.02 eV on average, or as much as their size. Of the 16 classical barriers on the curves, 8 were under 0.1 eV, and the rest were 0.12 to 2.3 eV. So a high barrier or a small cross-section here doesn't show that the real capture is slow."}, "known_error": "A random sample, of 69 levels of 25 defects, was repeated in HSE06 in a cell about twice as large, at one k-point. In gaps over 2 eV the levels moved by 0.3% of the gap on average, the relaxation energies by 1.5% of their mean and the barriers by 5% of theirs. In narrower gaps those were 1.3%, 7% and 27%, the last mostly in a few cases. Cross-sections typically moved under twofold, but at worst by over 10⁵ (in Ge). By the later, fuller set of those repeats, about one in nine distances between the minima, and one in seven Huang–Rhys factors, moved by 10% or more. Searching 26 crossings in all coordinates changed their barriers by about 20% of their mean, and lowered 5 by over 0.1 eV. In a small cell, VASP's HSE06 repeated 172 sums of the two relaxation energies to 0.3% of their mean in the wider gaps, and to 0.5% in the narrower. In one more it ended in another electronic state, and was 55% higher. A barrier that rests on an extended curve is rough. Searching 47 defects again, with three times the random moves, found a state that was over 0.1 eV lower at 5 of their 154 stable charges (3%), all in oxides.", "definitions": "Q is the mass-weighted distance along the straight line from the higher charge's minimum (x = 0) to the lower's (x = 1). A charge's relaxation energy is its energy at the other's structure above its own minimum. Its phonon energy is from the cell's curvature along Q about that minimum, and its Huang–Rhys factor counts the phonons in its relaxation. A barrier on the curves is the least classical energy at which the two states meet, with the carrier at its band's edge. Tunnelling or a crossing off the line can make a real activation energy far lower, and a repulsive centre's field adds to it. Marcus's is (released − λ)²/4λ, for the mean relaxation energy λ, where the two are within twofold. A capture is inverted if it releases more than the final charge's relaxation energy. Light's energies are vertical ones, between the level and that band's edge. They're given where they lie in the gap and both charges keep the carrier on the defect, and don't show that it glows. A width is at half height, for a Gaussian. It takes one vibration along the line for all those in the cell, and so is narrower than they would give wherever soft and stiff ones both take part. A cross-section is for direct capture by many phonons alone, into one final structure, and is the coefficient over √(3kT/m), with the density-of-states mass. It leaves out capture through excited or hydrogen-like states, other vibrations, Auger capture and light, so a real one can be far larger. The carrier is taken to be in its band, though many oxides trap holes by themselves. A host's atom between the sites, with an empty site beside it, has sometimes just swung aside by about 1 Å, with its bonds whole. A small v is a vacancy.", "notes_with_values_in_HSE06_unless_they_name_another_method": ["Some of these results are doubtful; see the notes after them."], "band_gap_eV": {"HSE06": 5.29, "DD-r²SCAN": 5.59, "HISS": 6.02, "r²SCAN": 4.36}, "level_above_valence_band_eV": {"HSE06": 0.24, "DD-r²SCAN": 0.35, "HISS": 0.32, "r²SCAN": 0.04}, "distance_between_the_minima_u½Å": {"HSE06": 1.03, "DD-r²SCAN": 1.02, "HISS": 1.1, "r²SCAN": 0.92}, "longest_move_of_an_atom_Å": {"HSE06": 0.11, "DD-r²SCAN": 0.11, "HISS": 0.12, "r²SCAN": 0.1}, "states": [{"charge": 2, "net_spin_μB": 0, "structure_in_HSE06": "One Ni lies on a 4-fold site of C, with 4 C at 1.77 Å.", "relaxation_energy_eV": {"HSE06": 0.25, "DD-r²SCAN": 0.25, "HISS": 0.28, "r²SCAN": 0.21}, "phonon_energy_meV": {"HSE06": 44, "DD-r²SCAN": 45, "HISS": 44, "r²SCAN": 46}, "Huang_Rhys_factor": {"HSE06": 5.6, "DD-r²SCAN": 5.6, "HISS": 6.3, "r²SCAN": 4.6}}, {"charge": 1, "net_spin_μB": 1, "structure_in_HSE06": "One Ni lies on a 4-fold site of C, with 4 C at 1.75 to 1.78 Å.", "relaxation_energy_eV": {"HSE06": 0.24, "DD-r²SCAN": 0.24, "HISS": 0.26, "r²SCAN": 0.19}, "phonon_energy_meV": {"HSE06": 44, "DD-r²SCAN": 45, "HISS": 44, "r²SCAN": 46}, "Huang_Rhys_factor": {"HSE06": 5.4, "DD-r²SCAN": 5.3, "HISS": 6.0, "r²SCAN": 4.2}}], "electron_capture": {"reaction": "Ni_C(+2) + e⁻ → Ni_C(+1)", "centre": "attractive", "energy_released_eV": {"HSE06": 5.05, "DD-r²SCAN": 5.24, "HISS": 5.69, "r²SCAN": 4.32}, "barrier_rests_on_an_extended_curve_in": "HSE06, DD-r²SCAN, HISS and r²SCAN", "barrier_on_the_curves_eV": {"HSE06": "over 2.5", "DD-r²SCAN": "over 2.5", "HISS": "over 2.5", "r²SCAN": "over 2.5"}, "Marcus's_barrier_eV": {"HSE06": "over 2.5", "DD-r²SCAN": "over 2.5", "HISS": "over 2.5", "r²SCAN": "over 2.5"}, "emitted_light_eV": {"HSE06": 4.82, "DD-r²SCAN": 5.0, "HISS": 5.43, "r²SCAN": 4.12}, "its_width_at_0_K_eV": {"HSE06": 0.23, "DD-r²SCAN": 0.23, "HISS": 0.24}, "absorbed_light_that_frees_the_carrier_eV": {"DD-r²SCAN": 5.49, "HISS": 5.97}, "doubts_on_the_cross_section": "In HSE06 the capture releases over three times its relaxation energy, where one vibration gives far too little, and other routes usually take over. An attractive centre often captures much faster through its hydrogen-like states.", "direct_multiphonon_cross_section_at_300_K_cm²": {"HSE06": "under 1e-24", "DD-r²SCAN": "under 1e-24", "HISS": "under 1e-24", "r²SCAN": "under 1e-24"}, "in_HSE06": {"coupling_eV_per_u½Å": 0.01, "coupling_taken_at": "Ni_C(+1)", "Sommerfeld_factor_at_300_K": 34.0}}, "hole_capture": {"reaction": "Ni_C(+1) + h⁺ → Ni_C(+2)", "centre": "repulsive", "energy_released_eV": {"HSE06": 0.24, "DD-r²SCAN": 0.35, "HISS": 0.32, "r²SCAN": 0.04}, "barrier_on_the_curves_eV": {"HSE06": 0.0, "DD-r²SCAN": 0.01, "HISS": 0.0, "r²SCAN": 0.03}, "Marcus's_barrier_eV": {"HSE06": 0.0, "DD-r²SCAN": 0.01, "HISS": 0.0, "r²SCAN": 0.03}, "emitted_light_eV": {"DD-r²SCAN": 0.1}, "absorbed_light_that_frees_the_carrier_eV": {"HSE06": 0.48, "DD-r²SCAN": 0.59, "HISS": 0.59, "r²SCAN": 0.23}, "doubts_on_the_cross_section": "The coupling is that of one of several orbitals of nearly the same energy, so the carrier's own may differ.", "direct_multiphonon_cross_section_at_300_K_cm²": {"HSE06": 4.4e-18, "DD-r²SCAN": 4.2e-18, "HISS": 5.1e-18, "r²SCAN": 5.7e-19}, "its_range_among_the_hybrids_in_decades": 0.1, "in_HSE06": {"coupling_eV_per_u½Å": 0.043, "coupling_taken_at": "Ni_C(+2)", "Sommerfeld_factor_at_300_K": 0.00097, "coefficient_at_300_K_cm³_per_s": 6.5e-11, "cross_section_cm²": {"150 K": 6.2e-19, "450 K": 9.7e-18}, "its_activation_energy_near_300_K_eV": 0.06}}, "agreement_between_methods": {"the_level_lies": {"in the gap's lower half": "HSE06, DD-r²SCAN, HISS and r²SCAN"}, "the_lower_barrier_on_the_curves_is": {"the hole's": "HSE06, DD-r²SCAN, HISS and r²SCAN"}, "the_electron's_capture_is": {"inverted": "HSE06, DD-r²SCAN, HISS and r²SCAN"}, "the_hole's_capture_is": {"not inverted": "HSE06 and r²SCAN", "inverted": "DD-r²SCAN and HISS"}, "range_of_λ_among_the_hybrids_as_percent_of_its_mean": 10}, "atoms_in_HSE06": {"orbital_that_takes_the_carrier": "By Löwdin's projections at x = 0.5 and one k-point, which can make like atoms differ, it has 26% on C3 (mostly p), 23% on C2 (mostly p) and 22% on Ni1 (mostly d), and 4% on the half of the atoms that is furthest from the defect.", "bonds_and_near_distances_that_change_most_Å_from_+2_to_+1": ["C6–C2 1.503 → 1.472", "C5–C3 1.502 → 1.472", "C5–C7 1.553 → 1.527", "C8–C6 1.553 → 1.527", "C2–Ni1 1.768 → 1.746", "C3–Ni1 1.768 → 1.746"], "columns": "atom | place at x = 0, in Å from the defect's middle | move to x = 1, in Å | moments at x = 0 and 1, in μB", "nearest_atoms": ["Ni1 | 0.00 0.00 0.00 | -0.11 0.00 0.00 | 0.00 0.30", "C1 | 1.02 -1.02 -1.02 | -0.02 0.04 0.04 | 0.00 0.00", "C2 | -1.02 -1.02 1.02 | 0.03 -0.04 0.04 | 0.00 0.18", "C3 | -1.02 1.02 -1.02 | 0.03 0.04 -0.04 | 0.00 0.18", "C4 | 1.02 1.02 1.02 | -0.02 -0.04 -0.04 | 0.00 0.00", "C5 | 0.00 1.80 -1.80 | 0.00 0.03 -0.03 | 0.00 0.03", "C6 | 0.00 -1.80 1.80 | 0.00 -0.03 0.03 | 0.00 0.03", "C7 | -0.90 2.69 -2.69 | 0.01 0.02 -0.02 | 0.00 0.03", "C8 | -0.90 -2.69 2.69 | 0.01 -0.02 0.02 | 0.00 0.03"]}, "curves_in_HSE06": {"columns": "x | Q in u½Å | the cell's energy in eV above its own minimum, of Ni_C(+2) | of Ni_C(+1). Brackets mark a point that the curve leaves out, as one charge's electrons are changing their state there or before it, and a dash one that wasn't obtained.", "points": ["-3.17 | -3.28 | 2.596 | –", "-2.34 | -2.41 | 1.402 | –", "-1.54 | -1.59 | 0.603 | –", "-0.75 | -0.77 | 0.141 | (0.270)", "0.00 | 0.00 | 0.000 | 0.237", "0.25 | 0.26 | 0.016 | 0.135", "0.50 | 0.52 | 0.063 | 0.060", "0.75 | 0.77 | 0.141 | 0.015", "1.00 | 1.03 | 0.250 | 0.000", "1.76 | 1.82 | 0.768 | 0.147", "2.52 | 2.60 | 1.562 | 0.610", "3.28 | 3.39 | 2.605 | 1.402", "4.09 | 4.22 | (3.952) | 2.598"]}, "host_crystal": {"primitive_cell_Å": ["0.0000 1.7799 -1.7799", "-1.7799 -1.7799 0.0000", "0.0000 1.7799 1.7799"], "supercell_matrix": [[-3, 0, 3], [-3, 0, -3], [-3, -6, -3]], "nearest_image_Å": 10.7, "means_over_directions_in_r²SCAN": {"optical_permittivity": 5.78, "static_permittivity": 5.78}, "masses_of_one_band_and_valley_in_HSE06": {"electron": {"density_of_states": 0.48, "harmonic_mean": 0.37}, "hole": {"density_of_states": 0.61, "harmonic_mean": 0.33}}}, "notes_on_the_results": {"notes_with_values_in_HSE06_unless_they_name_another_method": ["In r²SCAN the carrier changes its orbital on the defect between the minima. The curves keep to one orbital, so barriers beyond that change are less sure."]}, "run_times": ["HSE06 relaxation and search for lower electronic states in our DFT code, 3 runs (216 atoms): 20 to 27 s each on one H200.", "HSE06 in our DFT code: both charges' relaxations, the points of both curves, and the searches for lower electronic states (216 atoms): 192 s on one H200.", "HSE06 relaxation of the perfect supercell, and band edges in the primitive cell, in our DFT code (216 atoms): 9 s on one H200.", "HSE06 electron–phonon couplings with the band edges in our DFT code (216 atoms): 91 s on one H200.", "DD-r²SCAN in our DFT code: both charges' relaxations, the points of both curves, and the searches for lower electronic states (216 atoms): 292 s on one H200.", "DD-r²SCAN relaxation of the perfect supercell, and band edges in the primitive cell, in our DFT code (216 atoms): 12 s on one H200.", "HISS in our DFT code: both charges' relaxations, the points of both curves, and the searches for lower electronic states (216 atoms): 269 s on one H200.", "HISS relaxation of the perfect supercell, and band edges in the primitive cell, in our DFT code (216 atoms): 27 s on one H200.", "r²SCAN in our DFT code: both charges' relaxations, the points of both curves, and the searches for lower electronic states (216 atoms): 1,251 s on 32 vCPUs (Intel Xeon).", "r²SCAN relaxation of the perfect supercell, and band edges in the primitive cell, in our DFT code (216 atoms): 27 s on 32 vCPUs (Intel Xeon)."]}